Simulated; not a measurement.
{"formula": "PbVO2(SeO3)F", "space_group": "Pbca", "property": "the gap and the moments in HISS, a hybrid with two range separations", "method": {"name": "a middle-range hybrid, starting from the crystal as relaxed in r²SCAN", "program": "dft", "run_in": "HISS", "in_general": "HISS has exact exchange only at middle range (Lucero et al., 2012). Spin–orbit coupling and zero-point motion are left out. Allowing for those, in our tests it usually beat HSE06 in main-group semiconductors above 1.5 eV (tetrahedral ones mostly within 0.3), copper and silver halides, and wide-gap ionic crystals, though there it stays too narrow. Narrower gaps were too wide, and transition-metal oxides' by up to 3 eV. The DFT code gives the levels and the moments, and our own scripts find the band edges among them.", "caveats": ["Spin–orbit coupling, which is left out, may narrow this gap. In our tests on 186 insulators with lead, pooled over methods from PBE and r²SCAN to hybrids and G₀W₀, it took 0.3 eV off the gap in the median, and up to 1.4.", "The authors of HISS fitted its three parameters partly to the band gaps of a small set of solids, and this crystal may have been among them."]}, "notes": ["The DFT code calculated the crystal as relaxed in r²SCAN, with no atom moved, in HISS, which has exact exchange only at middle range, on PBE: at most 36%, where two electrons are 0.8 Å apart, and none where they meet or are far apart."], "structure": {"cell": {"a": 8.159, "b": 12.974, "c": 9.848}, "sites": [["Pb", "8c", 0.1463, 0.1744, 0.2387], ["V", "8c", 0.0821, 0.5969, 0.9492], ["Se", "8c", 0.1733, 0.5884, 0.5517], ["O", "8c", 0.0463, 0.016, 0.3732], ["O", "8c", 0.1323, 0.6074, 0.3873], ["O", "8c", 0.139, 0.1515, 0.5669], ["O", "8c", 0.1766, 0.6676, 0.8386], ["O", "8c", 0.2313, 0.0409, 0.055], ["F", "8c", 0.0974, 0.7011, 0.0999]], "relaxed_in": "r²SCAN", "starting_structure": "a measured one from the Crystallography Open Database"}, "values": {"band_gap_by_HISS_in_eV": 4.55, "excess_of_the_least_direct_gap_over_the_band_gap_by_HISS_in_eV": 0}, "notes_on_the_results": {"notes": ["Band gap (HISS): 4.55 eV, direct, at Γ. The conduction bands are as low at a point near k = (0, 0, 0.31), to within 0.01 eV. Spin–orbit coupling, which is left out, may narrow this gap. In our tests on 186 insulators with lead, pooled over methods from PBE and r²SCAN to hybrids and G₀W₀, it took 0.3 eV off the gap in the median, and up to 1.4. r²SCAN's own gap is 3.01 eV, and direct. Here k is in the reciprocal axes of the conventional cell."]}, "run_times": {"this_calculation": ["HISS single point with band energies (72 atoms, 4 k-points, bands at 7 k-points): 6.8 min on 32 vCPUs (AMD EPYC)."]}}